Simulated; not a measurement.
{"formula": "Hf2Nb3Ge4", "space_group": "Pnma", "property": "Bader charges", "method": {"name": "r²SCAN, with Bader's analysis of the density", "program": "our DFT code", "known_error": "In our tests on over 100 crystals, our DFT code's and VASP's mean charges of an element differed by 0.01 e in the median, and by about 0.3 e at most, in perchlorates, where our DFT code's match a calculation with all the electrons."}, "notes": ["Sites are numbered by element in the order of the structure's list, and are given only where an element's atoms differ by 0.05 e or more.", "A Bader charge is not an oxidation state: in a salt it's usually smaller, and in an alloy it also counts how the atoms share the space.", "Our own script averages the atoms' charges, and gives any maximum of the density on a bond between two like atoms of a non-metal or metalloid to those atoms.", "Electrons between the atoms, as in an electride, count as an atom's unless the density has a maximum there.", "The values leave out spin–orbit coupling."], "values": {"mean_charges_e": {"Hf": 1.46, "Nb": 0.79, "Ge": -1.32}, "charges_of_unlike_sites_e": {"Nb1": 0.74, "Nb2": 0.81, "Ge1": -1.21, "Ge2": -1.27, "Ge3": -1.39}, "mean_basin_volumes_Å3": {"Hf": 15.1, "Nb": 15.3, "Ge": 19.9}}, "structure": {"cell": {"a": 6.803, "b": 13.192, "c": 6.942}, "sites": [["Hf", "8d", 0.0116, 0.0911, 0.1751], ["Nb", "4c", 0.1653, 0.25, 0.507], ["Nb", "8d", 0.1586, 0.6244, 0.3341], ["Ge", "4c", 0.0396, 0.25, 0.888], ["Ge", "4c", 0.3069, 0.25, 0.1505], ["Ge", "8d", 0.1836, 0.0401, 0.5386]], "relaxed_in": "r²SCAN", "starting_structure": "a calculated one from the Materials Project"}, "ground_state": {"method": "r²SCAN", "program": "our DFT code", "energy_above_hull_meV_per_atom": 0, "magnetic_order": "none"}, "run_times": {"this_property": ["Our DFT code, r²SCAN single point with Bader charges (36 atoms, 144 k-points): 62 s on 16 vCPUs (AMD EPYC)."]}}